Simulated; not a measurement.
{"step": "TiBr* → Ti* + Br*", "covered_by": "Si*, 12 in the cell, or 8.8 a nm²", "face": "C54-TiSi₂(111)", "about": "Part of a network of reactions for the thermal atomic layer deposition of TiSi2 on itself. The slab was cut from the crystal at rev-vdW-DF2's lattice (a = 4.805, b = 8.267, c = 8.541 Å), and is 6.9 Å thick, with its lowest 42% of atoms held and Si outermost. In rev-vdW-DF2 it had the lowest surface energy of 26 endings of 9 low-index faces that aren't polar, each in its smallest cell, at chemical potentials midway between those of the film's equilibria with its two neighbouring solids. In rev-vdW-DF2's tests of this slab with Cl, CO and an adatom, a finer k-mesh than the energies' moved an energy of adsorption by up to 0.01 eV (1.1%), a wider cell (where the site was the same) by 0.006 eV (0.5%), and more held layers by 0.04 eV (3.5%), where the percentages are of those energies' mean size. The film is taken to be this form of the crystal, though it may grow in another, or be amorphous.", "method": "Plane-wave PAW DFT in our DFT code. rev-vdW-DF2 made the structures and vibrations, from starts that learned potentials proposed, and r²SCAN+rVV10, optB88-vdW and RPBE are single points on those structures. optB88-vdW is close kin to rev-vdW-DF2, so their agreement shows little. RPBE has no dispersion, so it binds large fragments too weakly, to the slab and to each other. A star marks what is adsorbed. Energies are electronic, with no zero-point energy unless they say so. PET-MAD ran with D3 dispersion. The slab is Ti24Si48, with its lowest 30 atoms held, in a cell of 1.36 nm² by 25 Å, with a dipole correction. Its k-mesh is 2×2 shifted for structures and 3×3 for energies, which are extrapolated from a Gaussian smearing of 0.2 eV. Each energy had a search for lower electronic states. rev-vdW-DF2's also tested for a magnet, and the other methods have spin only where it found one. In a bond or a structure the slab's atoms are marked (s) and the layer's (l), and z is from the slab's highest atom under the layer alone. Atoms count as bonded within 1.22 times the sum of their covalent radii plus 0.1 Å, and hollows of different stacking aren't told apart. Wavenumbers are with the slab held still, so by the reduced mass the stretch of a bond to one of its atoms is too low, by up to about half where that atom is much the lighter. The layer is held still too, so the stretch of a heavy atom's bond to one of its light atoms can be several times too low. The layer serves as the surface. Its atoms stay near their places in the lowest arrangement found in which all touch the slab, and none of the slab's moves by over about 1.8 Å. Each energy is taken against that layer alone. Whatever the equation names is added to the whole layer. Whether such a layer would form, or last at a process's temperature, isn't tested here. Each reactant and product is at its lowest found, in a cell of its own with the whole layer.", "the_layer_alone_in_rev-vdW-DF2": {"copies_by_their_bonds": {"Si to 4 Si and 2 Ti": 6, "Si to 2 Si and 1 Ti": 6}, "contacts_of_bonding_length_between_copies": {"Si–Si": 12}, "it_rebuilds_the_face": "It moves atoms of the slab by up to about 1.2 Å."}, "search": "The learned potential PET-MAD began 18 scans and 40 guesses with the bonds half made, and refined the lowest. DFT tried 1 of its lowest paths, and a lower one may exist. Moves between sites are taken to be faster than the step.", "known_errors": ["Against 15 barriers of small molecules on Ru, Rh, Ir and NiAl, derived from measurements (three are those of functionals that match molecular beams, one of them RPBE), the mean absolute error was 0.41 eV (46% of the mean size) in rev-vdW-DF2, 0.50 (55%) in r²SCAN+rVV10, 0.35 (39%) in optB88-vdW and 0.16 (18%) in RPBE. On average rev-vdW-DF2 put the 7 from the gas 0.56 eV (77%) too low, the 5 splittings on the surface 0.29 eV (31%) too low and the 3 recombinations 0.28 eV (22%) too high. In rev-vdW-DF2, 29 differences between them of over 0.2 eV (0.87 on average) were 58% off, and 86% had the right sign. So rev-vdW-DF2 missed our pass mark (0.2 eV and 25%, with differences under 50% off and 85% right in sign). RPBE met it. Trends between faces are barely tested. No measured case had a halogen, a precursor or a large ligand, or was on Mo or a silicide.", "In all 26 whole reactions that were checked against tabulated enthalpies (of metal halides, carbonyls and RuO₄), all four methods put the way from the gaseous precursor to the film too far uphill, by a mean 1.6 to 1.9 eV a molecule (47% to 57% of the mean size). Their spread doesn't show this error, and how it's shared among the steps is unknown.", "That check is of clean faces. Among spectators only two values were checked, water's binding among O on Ru and CO's barrier to burning among O on Rh (with 0.44 of a layer, against the measured 0.5), and the mean absolute error was 0.18 eV (20% of the mean size) in rev-vdW-DF2, 0.33 (37%) in r²SCAN+rVV10, 0.18 (21%) in optB88-vdW and 0.27 (30%) in RPBE. These are too few for a pass.", "A lower arrangement may exist. A fragment that is no step's reactant has seldom had such a start.", "Of 161 random states and tops on covered faces, a search twice as long from another seed found one lower by over 0.1 eV for 29 (18%), by 1.12 eV at most, and only a higher one for 25. It found one for 1 of the 2 that had none.", "In 14 random cases with no spin in the narrower cells, VASP's r²SCAN+rVV10 gave the saddles' heights over their two ends within 0.008 eV of this program's on average (1.0% of their mean size), and 0.04 eV at worst."], "outcome": "The top is a saddle that was converged on DFT's forces, with a negative curvature along its mode. DFT relaxations from its two sides gave the structures before and after it. Those could stop at 0.05 eV/Å, so either may be a shelf and no true minimum.", "top_above_the_reactants_eV": {"covered": {"rev-vdW-DF2": 1.0, "r²SCAN+rVV10": 1.03, "optB88-vdW": 1.03, "RPBE": 1.01, "range": "0.03 eV, 3% of their mean size (0.03 eV without RPBE)"}, "clean": {"rev-vdW-DF2": 0.97, "r²SCAN+rVV10": 0.94, "optB88-vdW": 0.99, "RPBE": 0.97}}, "top_above_the_products_eV": {"covered": {"rev-vdW-DF2": 0.18, "r²SCAN+rVV10": 0.23, "optB88-vdW": 0.15, "RPBE": 0.19, "range": "0.08 eV, 43% of their mean size (0.08 eV without RPBE)"}, "clean": {"rev-vdW-DF2": -0.07, "r²SCAN+rVV10": -0.07, "optB88-vdW": -0.1, "RPBE": -0.16}}, "reaction_energy_eV": {"covered": {"rev-vdW-DF2": 0.82, "r²SCAN+rVV10": 0.8, "optB88-vdW": 0.88, "RPBE": 0.82, "range": "0.08 eV, 10% of their mean size (0.08 eV without RPBE)", "signs": "agree"}, "clean": {"rev-vdW-DF2": 1.04, "r²SCAN+rVV10": 1.01, "optB88-vdW": 1.09, "RPBE": 1.14}}, "rise_of_the_top_from_the_clean_face_eV": {"rev-vdW-DF2": -0.07, "r²SCAN+rVV10": -0.09, "optB88-vdW": 0.0, "RPBE": 0.04, "range": "0.13 eV, of values near zero (0.09 eV without RPBE)", "signs": "differ, but only by RPBE's"}, "rates": {"about": "By transition-state theory, at kT/h over the highest in free energy of the top and the two sides, with no tunnelling, diffusion or count of equivalent paths. Where two fragments meet, a constant is per site, and is to be multiplied by both coverages. The adsorbate's atoms vibrate harmonically on a rigid slab, with imaginary modes and those under 50 cm⁻¹ raised to that, which understates the entropy of what is loosely bound. They leave out the layer's own vibrations and the entropy of its arrangements.", "°C": [200, 300, 400], "forward": {"rev-vdW-DF2_zero_point_change_to_the_top_eV": 0.0, "rev-vdW-DF2_prefactor_over_the_top_at_300_°C_per_s": "1.2e+12", "log10_rate_constant_per_s": {"rev-vdW-DF2": [1.5, 3.3, 4.6], "r²SCAN+rVV10": [1.1, 3.1, 4.4], "optB88-vdW": [1.1, 3.0, 4.4], "RPBE": [1.4, 3.2, 4.5], "range": [0.4, 0.3, 0.2], "range_without_RPBE": [0.4, 0.3, 0.2]}}, "backward": {"rev-vdW-DF2_zero_point_change_to_the_top_eV": -0.01, "rev-vdW-DF2_prefactor_over_the_top_at_300_°C_per_s": "1.7e+12", "log10_rate_constant_per_s": {"rev-vdW-DF2": [10.4, 10.7, 11.0], "r²SCAN+rVV10": [9.8, 10.2, 10.5], "optB88-vdW": [10.7, 11.0, 11.2], "RPBE": [10.3, 10.6, 10.9], "range": [0.9, 0.8, 0.7], "range_without_RPBE": [0.9, 0.8, 0.7]}}}, "in_rev-vdW-DF2": {"apart": {"TiBr*": "Ti to 5 Si and 1 Ti", "Ti*": "Ti to 5 Si and 1 Ti", "Br*": "Br to 1 Si"}, "along_the_path": {"before": {"eV_against_the_top_on_the_structures_mesh": -1.0, "parting_Ti1–Br2_Å": 2.37, "bonded": "Ti to 5 Si and 1 Ti"}, "top": {"eV_against_the_top_on_the_structures_mesh": 0.0, "parting_Ti1–Br2_Å": 3.88, "bonded": "Ti to 5 Si and 1 Ti; Br to 1 Si"}, "after": {"eV_against_the_top_on_the_structures_mesh": -0.01, "parting_Ti1–Br2_Å": 4.21, "bonded": "Ti to 5 Si and 1 Ti; Br to 1 Si"}}, "at_the_top": {"bonds_to_the_slab_Å": {"Ti1–Si(s)": [2.4, 2.61], "Ti1–Si(l)": [2.47, 2.55, 2.59], "Ti1–Ti(s)": [2.95], "Br2–Si(l)": [2.31]}, "bader_charge_e": 0.47, "bader_charges_e": {"Ti1": 1.08, "Br2": -0.61}, "work_function_eV": {"the_layer_alone": 5.03, "with_it": 4.96}, "wavenumbers_cm-1": "8i 42 169 176 246 281", "structure_Å": "Ti1 0.00 0.00 1.13; Br2 1.59 -2.84 3.23; Ti(s) -1.74 0.19 -1.24; Si(s) 0.24 -1.33 -1.10; Si(s) 0.50 2.10 0.09; Si(l) 2.38 0.19 0.51; Si(l) 1.19 -2.30 1.02; Si(l) -1.85 1.75 1.07"}}, "notes": ["Where a top lies below the reactants or the products, the barrier is only the rise to the higher of those."], "run_times": ["a search for a fragment's layers with the learned potential PET-MAD (102 atoms): 2,171 s on 16 vCPUs (AMD EPYC).", "anneals by molecular dynamics, and relaxations with a learned potential, and not DFT (84 atoms): 143 s on one shared H100.", "relaxations with a learned potential, and not DFT (84 atoms): 1 s on one shared H100.", "rev-vdW-DF2 relaxation of a slab in our DFT code, 3 runs (84 atoms): 50 to 68 s each on 16 vCPUs (AMD EPYC).", "rev-vdW-DF2 single point on a slab in our DFT code, with a search for lower electronic states, 4 runs (84 to 86 atoms): 19 to 446 s each on 16 vCPUs (AMD EPYC).", "a search for a fragment's poses with the learned potential PET-MAD (86 atoms): 160 s on 16 vCPUs (AMD EPYC).", "a search for a step's saddles with the learned potential PET-MAD (86 atoms): 2,072 s on 16 vCPUs (Intel Xeon).", "rev-vdW-DF2 search for a saddle and its ends in our DFT code, with the learned potential PET-MAD choosing the steps (86 atoms): 511 s on 16 vCPUs (Intel Xeon).", "r²SCAN+rVV10 single point on a slab in our DFT code, with a search for lower electronic states, 2 runs (84 to 86 atoms): 123 to 125 s each on 16 vCPUs (AMD EPYC).", "optB88-vdW single point on a slab in our DFT code, with a search for lower electronic states, 2 runs (84 to 86 atoms): 46 to 71 s each on 16 vCPUs (AMD EPYC, Intel Xeon).", "RPBE single point on a slab in our DFT code, with a search for lower electronic states, 2 runs (84 to 86 atoms): 33 to 77 s each on 16 vCPUs (AMD EPYC, Intel Xeon).", "rev-vdW-DF2 force constants of an adsorbate by finite differences in our DFT code (86 atoms): 199 s on 16 vCPUs (Intel Xeon)."]}